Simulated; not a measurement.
{"formula": "Hf3Zr3FeGa2", "space_group": "P-62m", "property": "plasma frequency and Fermi velocity", "method": {"name": "r²SCAN", "program": "The DFT code and BoltzTraP2 26.3.1", "known_error": "In our tests on 28 metals, its plasma frequencies missed the measured ones by 13% in the median and were mostly too high, most of all in the magnets Fe and FeSn, at 1.7 and 2.6 times the measured."}, "notes": ["BoltzTraP2 interpolated the bands from 704 irreducible k-points. The sums over the Fermi surface are at 300 K, without spin–orbit coupling, averaged over magnetic domains. The plasma frequency is Drude's, unscreened. All electrons are taken to have one mean free path λ, which isn't calculated. Correlations that make electrons heavier are left out.", "These are the figures of the magnetic order that is given, and can change much with that order.", "The remaining notes are on the crystal's structure and ground state.", "r²SCAN puts the magnetic metals Cr, Fe and Co too low in energy beside many of their compounds, so one that has been made can seem unstable, most of all where that element is among its competing phases.", "r²SCAN can give a metal moments that are too large, or that the real one lacks, and can choose the wrong order."], "caution": "The crystal's structure or ground state is in some doubt; see the notes after the results.", "structure": {"cell": {"a": 7.75, "c": 3.394}, "sites": [["Hf", "3f", 0.2479, 0, 0], ["Zr", "3g", 0.5995, 0, 0.5], ["Fe", "1b", 0, 0, 0.5], ["Ga", "2c", "1/3", "2/3", 0]], "relaxed_in": "r²SCAN", "starting_structure": "a calculated one from the Open Quantum Materials Database"}, "values": {"plasma_frequency_eV": 3.06, "rms_fermi_velocity_1e5_m_per_s": 2.5, "resistivity_times_mean_free_path_1e-16_ohm_m2": 16.0, "lowest_plasma_frequency_eV": 1.69, "highest_plasma_frequency_eV": 4.73, "resistivity_times_mean_free_path_along_best_axis_1e-16_ohm_m2": 7.92, "resistivity_times_mean_free_path_along_worst_axis_1e-16_ohm_m2": 32.7}, "ground_state": {"method": "r²SCAN", "program": "dft", "energy_above_hull_meV_per_atom": 35, "magnetic_order": "antiferromagnetic"}, "notes_on_the_results": {"notes": ["The plasma frequency is 1.69 eV in the ab plane and 4.73 along c, with a root mean square of 3.06. On their own k-mesh, these sums have 1.12 states per eV and atom at the Fermi level.", "The resistivity times λ is 32.7 × 10⁻¹⁶ Ω m² in the ab plane and 7.92 along c, with a harmonic mean of 16.0.", "The remaining notes are on the crystal's structure and ground state.", "In its magnetic order, a distortion shifts atoms by up to 0.02 Å, which is averaged out in the structure that is given."]}, "run_times": {"this_property": ["r²SCAN single point with band energies, 8 runs (18 atoms, 360 k-points, spin-polarised): from 96 s (bands at 48 k-points) to 5.2 min (bands at 320 k-points) on 16 vCPUs (AMD EPYC), summing to 30 min.", "BoltzTraP2, band interpolation and Boltzmann transport, 4 runs (18 atoms, 34 bands): from 4 s (48 irreducible k-points) to 11 s (704 irreducible k-points) on 4 vCPUs (AMD EPYC), summing to 25 s.", "Together these used 8.0 vCPU-hours."]}}